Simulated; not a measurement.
{"formula": "Ba8Bi4O17", "space_group": "Cm", "property": "spin–orbit splittings at the band edges", "method": {"name": "r²SCAN with spin–orbit coupling", "program": "dft", "known_error": "In our tests on 11 semiconductors with no atom heavier than tellurium, r²SCAN's split-off energies were typically 5% under the measured ones (in Carrier and Wei, arXiv:cond-mat/0403409), while its gaps are usually too narrow, and its spin splittings have had only one test against measurement (Sakano et al., arXiv:1205.3005)."}, "notes": ["The bands, and so the gap, were made self-consistent with spin–orbit coupling, with no atom moved.", "Coordinates of k are in the reciprocal axes of the conventional cell.", "The remaining notes are on the crystal's structure and ground state.", "The gap in r²SCAN is typically 20 to 30% too narrow, by our tests."], "values": {"r²SCAN_gap_without_the_coupling_eV": 1.31, "r²SCAN_gap_with_the_coupling_eV": 1.29, "valence_top_at": "zone-boundary point k = (0, 0, 0.5)", "conduction_bottom_at": "near k = (0.09, 0.01, −0.49)", "valence_spin_splitting_meV": 0, "valence_spin_splitting_coefficient_α_eV_Å": "under 0.05", "conduction_spin_splitting_meV": 5, "conduction_spin_splitting_coefficient_α_eV_Å": 0.1}, "structure": {"cell": {"a": 19.806, "b": 8.801, "c": 6.284, "beta": 107.25}, "sites": [["Ba", "2a", 0, 0, 0], ["Ba", "2a", 0.3643, 0, 0.3025], ["Ba", "4b", 0.0205, 0.2381, 0.5123], ["Ba", "4b", 0.1906, 0.2364, 0.1719], ["Ba", "4b", 0.3287, 0.2563, 0.7841], ["Bi", "2a", 0.1789, 0, 0.654], ["Bi", "2a", 0.514, 0, 0.0137], ["Bi", "2a", 0.6747, 0, 0.6546], ["Bi", "2a", 0.8414, 0, 0.3322], ["O", "2a", 0.0905, 0, 0.7785], ["O", "2a", 0.1115, 0, 0.3263], ["O", "2a", 0.25, 0, 0.9777], ["O", "2a", 0.2663, 0, 0.5262], ["O", "2a", 0.459, 0, 0.6763], ["O", "2a", 0.5704, 0, 0.3655], ["O", "2a", 0.6081, 0, 0.94], ["O", "2a", 0.7398, 0, 0.4317], ["O", "2a", 0.7791, 0, 0.9841], ["O", "2a", 0.8899, 0, 0.6787], ["O", "2a", 0.9431, 0, 0.3055], ["O", "4b", 0.1758, 0.2428, 0.6555], ["O", "4b", 0.331, 0.2674, 0.3357], ["O", "4b", 0.4657, 0.1975, 0.0676]], "relaxed_in": "r²SCAN", "starting_structure": "a calculated one from the Alexandria database"}, "ground_state": {"method": "r²SCAN", "program": "dft", "energy_above_hull_meV_per_atom": 10, "magnetic_order": "none"}, "notes_on_the_results": {"notes": ["Without the coupling, neither edge is a threefold level that lies clear of the other bands, so no split-off energy is given.", "Spins at the valence edge: the band's two branches lie within 1 meV of each other. Near the zone-boundary point k = (0, 0, 0.5) they have no splitting that is linear in k, or one with a coefficient under 0.05 eV Å. The fit gives about 0.045, which is too small to be resolved here.", "Spins at the conduction edge: the band's two branches lie 5.1 meV apart. The edge lies 0.035 Å⁻¹ from the zone-boundary point k = (0, 0, 0.5), where time reversal makes them meet, and 1.6 meV lower than the band there. Near that point they part by 2αk, with a linear coefficient α of 0.10 eV Å roughly along [1 0 3], 0.08 along [0 1 0], and next to nothing at right angles to both. The spins mix Rashba's pattern with Dresselhaus's. Their component along any one axis makes up at most 60% of their squared length, with each direction of k weighted by its splitting squared. Rashba's pattern makes up 47% of the spins' squared length, with the same weights."]}, "run_times": {"this_property": ["r²SCAN+SOC single point with band energies (29 atoms, 24 k-points, with a search for the band edges over many further k-points): 2.9 min on 16 vCPUs (AMD EPYC)."]}}